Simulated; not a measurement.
{"formula": "KAc2IrO6(O2)", "space_group": "P2/m", "property": "band gap", "method": {"name": "HSE06, without phonons or spin–orbit coupling", "program": "dft", "known_error": "In our one test on a magnet of a 4d or 5d metal HSE06's gap was about 2 eV wider than the measured one, and in 44 magnetic insulators of 3d metals it missed by 0.7 eV on average."}, "notes": ["Whether the gap is direct is judged in the zone of the magnetic cell, which is twice as large as the crystal's primitive cell and folds its bands.", "HSE06 with spin–orbit coupling isn't set up here for magnets.", "Spin–orbit coupling, which is left out, may change this gap.", "An atomic sphere holds only a third to three quarters of a 4d or 5d ion's spin.", "The remaining notes are on the crystal's structure and ground state.", "Without a U, r²SCAN can turn an insulating oxide or halide with moments into a metal.", "The magnetic orders were compared without spin–orbit coupling, which is strong on Ir, and can change which is lowest.", "r²SCAN can give a metal moments that are too large, or that the real one lacks, and can choose the wrong order."], "caution": "Some of these results are doubtful; see the notes after them.", "values": {"band_gap_eV": 0.5, "gap_type": "direct", "least_direct_gap_eV": 0.5, "band_gap_with_spin_orbit_eV": null, "sizes_of_the_largest_moments_within_atomic_spheres_μB": {"Ir": 0.75, "O": 0.28}}, "structure": {"cell": {"a": 4.446, "b": 5.372, "c": 7.631, "beta": 105.95}, "sites": [["K", "1a", 0, 0, 0], ["Ac", "2n", 0.3789, 0.5, 0.7126], ["Ir", "1c", 0, 0, 0.5], ["O", "2m", 0.3354, 0, 0.7201], ["O", "2n", 0.1622, 0.5, 0.9958], ["O", "4o", 0.1869, 0.2578, 0.3959]], "relaxed_in": "r²SCAN", "starting_structure": "a calculated one from the Alexandria database"}, "ground_state": {"method": "r²SCAN", "program": "dft", "energy_above_hull_meV_per_atom": 67, "band_gap_eV": 0.0, "band_gap_with_spin_orbit_eV": 0.0, "magnetic_order": "antiferromagnetic", "kind_of_order_is_decided_in_this_method": false}, "notes_on_the_results": {"notes": ["HSE06 can hold up moments and open a false gap in a compound of a 4d or 5d metal that is really a metal, as many ruthenates and molybdates are.", "The remaining notes are on the crystal's structure and ground state.", "The magnetic order is undecided, since the lowest states are too close to rank with confidence."]}, "run_times": {"this_property": ["HSE06 single point with band energies, 3 runs (24 atoms, 12 k-points, spin-polarised): from 54 s (bands at 5 k-points) to 1.7 min (bands at 13 k-points) on 32 vCPUs (Intel Xeon), summing to 4.2 min.", "PBEsol+U single point, 6 runs (24 atoms, 12 k-points, spin-polarised): 14 to 24 s each on 4 vCPUs (Intel Xeon), summing to 2.0 min.", "PBEsol+U search for the lowest filling of the orbitals (24 atoms, 12 k-points, spin-polarised, light settings): 32 s on 4 vCPUs (Intel Xeon).", "Together these used 2.4 vCPU-hours."]}}